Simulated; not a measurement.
{"formula": "Rb3PuCl6", "space_group": "P2_1/c", "property": "magnetic ground state among collinear orders", "method": {"name": "r²SCAN+U (U = 1 eV on Pu)", "program": "dft", "known_error": "Our tests don't give its error for the magnetic order of a compound of Np or Pu, and it can choose the wrong order, or give one to a crystal that really has none."}, "notes": ["The moments are spins alone, and a site's is that within a sphere whose radius is about 0.4 of its atom's shortest bond.", "The values with spin–orbit coupling rest on a further run, with no atom moved and the spins started along c. All the others leave it out. A small change in an actinide's spin doesn't show that the coupling matters little.", "The moments on plutonium are the spins alone, without the orbital moment, which opposes the spin and is usually as large or larger. The real moments on plutonium, and their order, may be quite different, or they may vanish. With five 5f electrons plutonium's real moment is about 1 μB at most, and with six it is zero, so a larger spin here doesn't mean a larger real moment.", "With spin–orbit coupling a gap in r²SCAN+U is usually too narrow, so it needn't be nearer the real one than the gap without."], "caution": "Some of these results are doubtful; see the notes after them.", "structure": {"cell": {"a": 7.748, "b": 8.292, "c": 13.207, "beta": 123.48}, "sites": [["Rb", "2a", 0, 0, 0], ["Rb", "4e", 0.2133, 0.0728, 0.742], ["Pu", "2d", 0.5, 0, 0.5], ["Cl", "4e", 0.1599, 0.1768, 0.4465], ["Cl", "4e", 0.2566, 0.7291, 0.4233], ["Cl", "4e", 0.4001, 0.0604, 0.2709]], "relaxed_in": "r²SCAN+U (U = 1 eV on Pu)", "starting_structure": "a calculated one from the Alexandria database"}, "values": {"magnetic_order": "ferromagnetic", "kind_of_order_is_decided_in_this_method": false, "net_moment_μB_per_formula_unit": 5.0, "magnetisation_T": 0.16, "site_moments_μB": {"Pu": 4.72}, "with_spin_orbit": {"sizes_of_spin_moments_μB": {"Pu": 4.55}, "net_spin_moment_μB_per_formula_unit": 4.85}, "without_it_on_the_same_k_points": {"sizes_of_spin_moments_μB": {"Pu": 4.72}, "net_spin_moment_μB_per_formula_unit": 5.0}, "list_of_orders": [{"order": "spins opposed in all of the Pu–Pu pairs at 7.75 Å and none at 7.80 Å", "energy_meV_per_magnetic_atom": -0.2}, {"order": "spins opposed in all of the Pu–Pu pairs at 7.75 Å and all at 7.80 Å", "energy_meV_per_magnetic_atom": -0.2}, {"order": "spins opposed in none of the Pu–Pu pairs at 7.75 Å and half at 7.80 Å", "energy_meV_per_magnetic_atom": -0.2}, {"order": "spins opposed in all of the Pu–Pu pairs at 7.75 Å and half at 7.80 Å", "energy_meV_per_magnetic_atom": -0.2}, {"order": "parallel spins", "energy_meV_per_magnetic_atom": 0}]}, "ground_state": {"method": "r²SCAN+U", "program": "dft", "energy_above_hull_meV_per_atom": 18}, "notes_on_the_results": {"notes": ["By their coarse meshes of k-points, the list's energies can be several meV off.", "The magnetic order is undecided, since the lowest states are too close to rank with confidence. One of them has opposed spins and no net moment, and the values are for another. The spins lie 7.7 Å or more apart and hardly couple, so they would be paramagnetic at all but the lowest temperatures.", "This is the lowest state found from six collinear starts. The list's distances and energies, per Pu, are from rougher runs with fewer k-points, on the structure relaxed from parallel spins. With the full k-points, and relaxed only where that promised a gain, the best other state lies within 0.1 meV per Pu of it. The list leaves out further states, from +0.1 up.", "The electrons with a U may settle in several states, and this is the lowest that a search found in this cell."]}}